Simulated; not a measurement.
{"formula": "NbOF3", "space_group": "Cmcm", "property": "point defect", "of": {"defect": "S on F's site", "site": ["F", "8g", 0.224, 0.2902, 0.25]}, "method": {"name": "r²SCAN+rVV10 supercell at one k-point, searched from several starting structures in PBEsol, relaxed in VASP, given its energies by single points in our DFT code, corrected for its size, and set against HSE06's band edges", "program": "VASP 6.6.1 for the supercells' structures, with our DFT code for their energies, our DFT code for the band edges and the permittivity, and pydefect 0.10.1 for the correction", "known_error": "Twenty-four acceptors' levels were 0.26 eV from measured ones on average, and mostly too deep; formation energies were 0.5 eV off for Schottky and Frenkel pairs, nearly all in halides, and a like calculation of neutral oxygen vacancies was 0.8 eV off. All those tests but the oxygen vacancies' had VASP's energies for the supercells, and not our DFT code's. The cells weren't relaxed again in our DFT code, which would usually change the energies only slightly. A capture's relaxation and emission peak are more sensitive to that."}, "notes": ["Charges from +3 to −1 were calculated, in a supercell of 80 atoms whose images lie 11.1 Å apart. There, at one mean-value k-point, away from Γ, VASP relaxed 16 defect structures with PBEsol, and then, with r²SCAN+rVV10, the best at each charge that the defect held. A relaxation stops, often at its first step in the second functional, once it is predicted to gain under 4 meV more in the first or 8 meV in the second, and that gain is counted. One that runs out of steps may have up to 50 meV left. The size correction (after Kumagai and Oba) uses a static permittivity of 5 to 161 by axis. Of two sites it is on the one that is lowest at a charge of −1, by 0.57 eV in PBEsol. Its other charges were started only there, and on another site its levels may differ.", "No charge more positive than +3 was calculated, though it may reach one, so a level may be missing, and the formation energy too high. Only the nearest neighbours are listed, so longer bonds may be left out. In such a compound of Nb, HSE06's gap may be too wide as well as too narrow, and the levels' depths err with it. The edges' error also passes into the formation energies of charged states, and of those with a shallow or localised carrier.", "The remaining notes are on the crystal's structure and ground state.", "In a wide-gap oxide of Ti, V, Nb, Ta, Mo or W, the gap in r²SCAN+rVV10 is typically 0 to 15% below the measured edge of absorption, by our tests."], "structure": {"cell": {"a": 8.184, "b": 5.575, "c": 5.615}, "sites": [["Nb", "4c", 0, 0.2236, 0.25], ["O", "4a", 0, 0, 0], ["F", "4b", 0, 0.5, 0], ["F", "8g", 0.224, 0.2902, 0.25]], "relaxed_in": "r²SCAN+rVV10", "starting_structure": "a calculated one from the Open Quantum Materials Database"}, "values": {"host_band_gap_eV": 4.04, "stable_charges": null, "transition_levels": [{"charges": "+3/+2", "above_valence_band_eV": 2.97, "below_conduction_band_eV": 1.08}, {"charges": "+2/0", "above_valence_band_eV": null, "below_conduction_band_eV": null}, {"charges": "0/-1", "above_valence_band_eV": 3.2, "below_conduction_band_eV": 0.84}], "formation_energy_with_fermi_level_at_valence_band_top_eV": {"+3": null, "+2": -3.57, "+1": null, "0": 2.49, "-1": 5.69}, "formation_energy_with_fermi_level_in_mid_gap_eV": null, "growth_for_these_energies": {"favours_the_defect": "most", "chemical_potentials_from_elements_at_0_K_eV": {"S": 0.0, "F": -3.31}, "in_equilibrium_with": ["elemental S", "solid NbO₂F from our own calculations", "solid NbS₃ from the Materials Project"]}, "unpaired_electrons": {"+3": null, "+2": 1, "0": 1, "-1": 0}, "capture_of_a_carrier": {"charge_before": -1, "captures": "hole", "zero_phonon_line_eV": 3.2, "relaxation_energy_eV": 1.3, "mean_phonon_energy_meV": 66, "huang_rhys_factor": null, "classical_barrier_to_nonradiative_capture_eV": null, "emission_peak_if_radiative_eV": 1.9, "emission_width_at_300_K_eV": 0.75}}, "ground_state": {"method": "r²SCAN+rVV10", "program": "our DFT code", "energy_above_hull_meV_per_atom": 0, "magnetic_order": "none"}, "notes_on_the_results": {"notes": ["Aligned by the mean electrostatic potential, HSE06's valence-band top lies 0.71 eV below r²SCAN+rVV10's, and its conduction-band bottom 0.36 eV above r²SCAN+rVV10's, whose gap is 2.98 eV with the supercell's settings. Unless it is said below, a deep level stays put while those edges move, so its depth changes by that edge's shift.", "The formation energies and levels are from single points in our DFT code with r²SCAN+rVV10, at the same k-point, on the structures that VASP relaxed: the perfect cell's and the defect's at charges of +3, +2, +1, 0 and −1. The elements' energies are our DFT code's too, as the chemical potentials are. The structures, the spins, the orbitals that decide which states count and the relaxation that follows a capture are VASP's. So are r²SCAN's own gap and band edges above, and the energy by which the perfect crystal traps a carrier, which therefore compares only roughly with the energies here.", "At a charge of −1, it has 2 Nb at 2.22 to 2.67 Å, where F had 1 Nb at 1.87 Å, and lies 0.4 Å off the site. At a charge of 0, with one unpaired electron and 76% of the atoms' spin on one S, it has 2 Nb at 2.43 to 2.80 Å, 2 O at 2.74 Å and 6 F at 2.81 to 2.93 Å, where F had 1 Nb at 1.87 Å, 6 F at 2.59 to 2.87 Å and 2 O at 2.91 Å, and lies 0.3 Å off the site. At a charge of +2, with one unpaired electron and 72% of the atoms' spin on one S, it has 1 F at 1.64 Å, where F had 1 Nb at 1.87 Å (of which 1 Nb is now 2.63 Å away), and lies 0.5 Å off the site. At a charge of +3, it has 2 F at 1.65 Å, where F had 1 Nb at 1.87 Å (of which 1 Nb is now 2.75 Å away), and lies 0.6 Å off the site, and one F atom has moved 1.0 Å towards the defect's site.", "At a charge of −1 the defect can capture a hole from the valence-band top, which frees 3.20 eV. The atoms then move, by 3.0 amu^½ Å in mass-weighted distance, and give 1.30 eV to phonons, so the emission peaks at 1.90 eV. Of that relaxation, 0.53 eV is the correction for the cell's size, mostly for the ions' polarisation beyond it. The motion and its forces are only those within the cell. By the forces that set off that motion, the phonons' mean energy is 66 meV. That makes the band 0.69 eV wide at half its height in the cold, and 0.75 eV at 300 K. The classical barrier to capture and the Huang–Rhys factor are too sensitive to the small forces that were left on the initial structure to be given. Any error in HSE06's gap passes into these energies. Stiff modes rule the phonons' mean energy, so a Huang–Rhys factor made from it would be a lower bound. The hole is taken from its band's edge, though by this method it first traps itself in this crystal, by 0.98 eV, which would lower the zero-phonon line by as much. In our tests in GaN, this method's emission peaks were 0.15 to 0.9 eV too low.", "F₂ and O₂ are taken as no richer than at 1000 K and 1 bar, and all else is at 0 K. With the Fermi level near enough to the valence-band top its energy is below zero, so it would form until it had pushed the Fermi level back.", "At a charge of +1 this S may be lower if it bonds to a chalcogen atom of the host's, which the search didn't try at that charge. So the values that this is likeliest to change aren't given, and the others are for the structures that were found.", "With two or more holes, this defect may have a lower structure than the search found, since the atoms around it can then bond or move in more ways than were tried. So the values that this is likeliest to change aren't given, and the others are for the structures that were found."]}, "run_times": {"this_property": ["Our DFT code, r²SCAN single point, 2 runs (10 atoms): 5 s (72 k-points) and 8 s (300 k-points) on 4 vCPUs (AMD EPYC).", "Our DFT code, r²SCAN single point with band energies, 2 runs (10 atoms, 72 k-points): 7 s (bands at 4 k-points) and 9 s (bands at 92 k-points) on 4 vCPUs (AMD EPYC).", "Our DFT code, HSE06 single point (10 atoms, 48 k-points): 16 s on 16 vCPUs (AMD EPYC).", "Our DFT code, r²SCAN single point with band energies (10 atoms, 180 k-points, bands at 4 k-points): 6 s on 4 vCPUs (AMD EPYC).", "Our DFT code, r²SCAN DFPT Γ-point phonons, permittivity and Born charges with their ground state (10 atoms, 72 k-points, further k-points of its own for the field's response): 31 s on 16 vCPUs (AMD EPYC).", "pydefect, finite-size charge corrections, 18 runs: 2 to 4 s each on 4 vCPUs, summing to 50 s.", "Our DFT code, r²SCAN+rVV10 single point, 6 runs (80 atoms, 1 k-point): from 35 s (charged cell) to 72 s on 4 vCPUs (Intel Xeon), summing to 5.1 min.", "Our DFT code, r²SCAN+rVV10 single point with band energies (10 atoms, 180 k-points, bands at 4 k-points): 15 s on 4 vCPUs (Intel Xeon).", "Its runs, timed or not, include those on the perfect crystal, and any on an element, but not those behind its hull of competing phases."]}}